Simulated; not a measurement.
{"formula": "Cu2ZnSnSe4", "space_group": "I-4", "property": "effective masses", "method": {"name": "HSE06 with spin–orbit coupling and without phonons, as the bare bands' conductivity masses, averaged over each edge's carriers at 300 K", "program": "dft"}, "notes": ["The remaining notes are on the crystal's structure and ground state.", "r²SCAN puts Cu's and Ag's filled d levels too high, so such a compound's gap is typically 0.6 to 1.1 eV too narrow, and can close."], "caution": "Some of these results are doubtful; see the notes after them.", "structure": {"cell": {"a": 5.7, "c": 11.378}, "sites": [["Cu", "2a", 0, 0, 0], ["Cu", "2c", 0, 0.5, 0.25], ["Zn", "2b", 0, 0, 0.5], ["Sn", "2d", 0, 0.5, 0.75], ["Se", "8g", 0.2333, 0.259, 0.1201]], "relaxed_in": "r²SCAN", "starting_structure": "a calculated one from the Materials Project"}, "values": {"electron_mass_mₑ": 0.11, "electron_mass_in_the_lightest_direction_mₑ": 0.1, "electron_mass_in_the_heaviest_direction_mₑ": 0.11, "electron_density_of_states_mass_mₑ": 0.096, "effective_density_of_conduction_states_at_300_K_per_cm3": 7.4e+17, "hole_mass_mₑ": 0.67, "hole_mass_in_the_lightest_direction_mₑ": 0.65, "hole_mass_in_the_heaviest_direction_mₑ": 0.68, "hole_density_of_states_mass_mₑ": 0.8, "effective_density_of_valence_states_at_300_K_per_cm3": 1.8e+19}, "ground_state": {"method": "r²SCAN", "program": "dft", "energy_above_hull_meV_per_atom": 6, "magnetic_order": "none"}, "notes_on_the_results": {"notes": ["Electrons at 300 K, from the DFT code's levels in HSE06, with spin–orbit coupling. The sums are on a k-mesh of 64,000 points, which is filled where there are carriers. HSE06's levels were found at 44 distinct points, and give a gap of 0.70 eV. The electrons lie in one valley at Γ.", "Over all their valleys, the conductivity mass is 0.10 mₑ in the ab plane and 0.11 along c, with a harmonic mean of 0.11. The density-of-states mass is 0.096 mₑ, and so the complexity factor is 0.9, which is that mass over the conductivity mass's harmonic mean in all three directions, both unrounded, to the power 3/2. Among the calculated states within 0.1 eV of the edge, the next band lies at least 1.74 eV higher at the same wavevector.", "Holes at 300 K, from the DFT code's levels in HSE06, with spin–orbit coupling. The sums are on a k-mesh of 18,432 points, which is filled where there are carriers. HSE06's levels were found at 228 distinct points, and give a gap of 0.70 eV. The holes lie in one valley at Γ.", "Over all their valleys, the conductivity mass is 0.68 mₑ in the ab plane and 0.65 along c, with a harmonic mean of 0.67. The density-of-states mass is 0.80 mₑ, and so the complexity factor is 1.3, which is that mass over the conductivity mass's harmonic mean in all three directions, both unrounded, to the power 3/2. Somewhere among the calculated states within 0.1 eV of the edge, the band meets the next."], "on_the_method": {"known_error": "We have no test on so narrow a gap, and in our tests on 15 crystals without moments and with gaps over 1 eV, HSE06's electron masses were typically 10% from the measured ones, while holes' are less sure."}}, "run_times": {"this_property": ["HSE06 single point with band energies, 2 runs (8 atoms, 75 k-points): 46 s (bands at 1 k-point) and 76 s (bands at 3 k-points) on 16 vCPUs (AMD EPYC).", "HSE06 single point (8 atoms, 75 k-points): 43 s on 16 vCPUs (AMD EPYC).", "r²SCAN single point with band energies, 2 runs (8 atoms, 32 k-points, bands at 47 k-points): 18 s each on 4 vCPUs (AMD EPYC).", "r²SCAN+SOC single point with band energies, 2 runs (8 atoms, 32 k-points, bands at 47 k-points): 41 to 44 s each on 16 vCPUs (AMD EPYC).", "HSE06+SOC single point with band energies, 33 runs (8 atoms, 4×4×4 k-mesh): from 3.1 min (bands at 5 k-points) to 19 min (bands at 11 k-points) on 32 vCPUs, summing to 5.1 h.", "Together these used 165 vCPU-hours."]}}